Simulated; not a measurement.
{"formula": "Ca4Al6CrO16", "space_group": "I-4", "property": "relaxed structure and formation energy", "method": {"name": "r²SCAN", "program": "dft", "known_error": "On oxides and halides in our tests, it missed measured formation enthalpies by 0.07 eV per atom and volumes by 1% on average. Its competing phases and elements may have used one too. Put on one zero, their energies agreed within 0.13 meV per atom in nine of ten, but about one magnetic run in fifty ended in another state."}, "notes": ["The hull is built from a list of measured and predicted phases of these elements, in the same method. Most of those were relaxed by a learned potential and then loosely by DFT, which in a few left the potential's cell as it was.", "In our tests the cohesive energies of 22 transition metals missed by 0.4 eV per atom on average, and a compound carries its elements' errors in proportion.", "A label such as Al1 counts that element's sites, in the structure's order.", "Our list of phases has no other structure of this formula, so none was compared.", "The relaxed crystal is itself among the listed phases, one from the Materials Project.", "In a chromate or an alkali metal's vanadate, the gap in r²SCAN can be too wide, as four were by 15 to 23% in our tests."], "structure": {"cell": {"a": 9.233, "c": 9.385}, "sites": [["Ca", "8g", 0.2078, 0.2608, 0.0246], ["Al", "2a", 0, 0, 0], ["Al", "2b", 0, 0, 0.5], ["Al", "8g", 0.0142, 0.2482, 0.7449], ["Cr", "2c", 0, 0.5, 0.25], ["O", "8g", -0.0135, 0.6446, 0.1493], ["O", "8g", 0.0229, 0.8419, 0.9042], ["O", "8g", 0.0692, 0.1484, 0.5963], ["O", "8g", 0.1481, 0.6647, 0.7039]], "relaxed_in": "r²SCAN", "before_relaxation": {"source": "a calculated one from the Materials Project", "space_group": "I-4", "cell": {"a": 9.305, "c": 9.436}, "sites": [["Ca", "8g", 0.2042, 0.2772, 0.0337], ["Al", "2a", 0, 0, 0], ["Al", "2b", 0, 0, 0.5], ["Al", "8g", 0.0047, 0.249, 0.7464], ["Cr", "2c", 0, 0.5, 0.25], ["O", "8g", 0.008, 0.6463, 0.1483], ["O", "8g", 0.0461, 0.8487, 0.8985], ["O", "8g", 0.0615, 0.153, 0.5942], ["O", "8g", 0.1514, 0.6558, 0.6963]]}}, "values": {"formation_energy_eV_per_atom": -3.127, "energy_above_hull_meV_per_atom": 22, "cohesive_energy_eV_per_atom": 6.05, "band_gap_eV": 3.0, "gap_is_direct": true, "least_direct_gap_eV": 3.0, "density_g_per_cm3": 2.62, "volume_Å3_per_atom": 14.81, "magnetic_order": "none", "dimensions_of_bonding": 3, "is_polar": false, "nearest_neighbours_Å": {"Cr–O": 1.64, "Al–O": 1.73, "Ca–O": 2.31}, "neighbours": {"Ca": "8 O (5 at 2.31 to 2.59 and 3 at 2.99 to 3.34 Å) and 4 Al at 3.09 to 3.36 Å [1 more O at 3.89 Å]", "Al1 and Al3": "4 O at 1.73 to 1.75 Å [AlO₄ tetrahedron, angles 100 to 119°]", "Al2": "4 O at 1.76 Å [AlO₄ tetrahedron, angles 105 to 118°]", "Cr": "4 O at 1.64 Å [CrO₄ tetrahedron]", "O1": "1 Cr at 1.64 Å and 2 Ca at 2.31 and 3.31 Å", "O2": "2 Al at 1.73 and 1.75 Å (146° apart) and 2 Ca at 2.34 and 2.59 Å", "O3": "2 Al at 1.75 and 1.76 Å (136° apart) and 1 Ca at 2.32 Å", "O4": "2 Al at 1.74 and 1.75 Å (141° apart) and 2 Ca at 2.34 and 2.99 Å"}, "shortest_distances_of_other_pairs_Å": {"Al–Al": 3.25, "Ca–Cr": 3.61}, "lowest_mixture_of_other_formulas": [{"formula": "CaAl2O4", "space_group": "P2_1/m", "share_of_atoms": 0.778, "formation_energy_eV_per_atom": -3.327, "structure_is_from": "the Materials Project"}, {"formula": "CaCrO4", "space_group": "I4_1/amd", "share_of_atoms": 0.222, "formation_energy_eV_per_atom": -2.529, "structure_is_from": "the Materials Project"}], "energy_above_that_mixture_meV_per_atom": 22}, "notes_on_the_results": {"notes": ["DFT reaches this structure both by itself and after a learned potential has taken the relaxation's first steps. No distortion of lower symmetry was looked for, except any that an order of spins or orbitals brings, so the crystal may be unstable against one.", "Through its 8 O, Ca shares edges with 2 Ca and 6 Al, and corners with 4 Ca and 2 Cr. Through its 4 O, each Al shares edges with 4 Ca, and corners with 4 Al (Al–O–Al 136 to 146°). Through its 4 O, Cr shares corners with 8 Ca.", "The formation energy is relative to fcc Ca, fcc Al, antiferromagnetic bcc Cr and O₂ molecules.", "No moments survive from a start with parallel spins.", "The band gap is direct, at Γ."]}, "run_times": {"relaxation_and_ground_state": ["The learned potential PET-OMat, first guess at the structure, which DFT may not use (27 atoms): 11 s on 4 vCPUs (AMD EPYC).", "r²SCAN single point, 2 runs (27 atoms, 3×3×3 k-mesh, spin-polarised): 24 to 30 s each on 4 vCPUs (AMD EPYC).", "r²SCAN single point (27 atoms, 96 k-points): 15 s on 16 vCPUs (AMD EPYC).", "r²SCAN relaxation, 2 runs (27 atoms, 3×3×3 k-mesh, 5 steps): 8 to 13 s each on 16 vCPUs (AMD EPYC).", "r²SCAN single point with band energies (27 atoms, 3×3×3 k-mesh, bands at 44 k-points): 17 s on 16 vCPUs (AMD EPYC).", "r²SCAN single point with band energies (27 atoms, 3×3×3 k-mesh, bands at 3 k-points): 25 s on 4 vCPUs (AMD EPYC).", "Together these used 20 vCPU-minutes."]}}